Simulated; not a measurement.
{"formula": "Ba2MgZnBi4", "space_group": "I-4m2", "property": "optical response and colour of a metal", "method": {"name": "r²SCAN+rVV10", "program": "dft", "known_error": "In our tests on 21 metals, its reflectance near 633 nm missed the measured one by 4 percentage points in the median, but by 19 to 28 in copper, TiN and AuAl₂, and in an earlier test by 38 in VN."}, "notes": ["The spectrum is that of independent particles, without local fields or spin–orbit coupling. The free electrons' damping isn't calculated, but taken as 0.1 eV. The transitions between bands are smeared by 0.1 eV, and their lifetimes, which would smooth peaks and dips, are left out.", "A reflectance is a flat surface's at normal incidence, and the colour is that of its mirror reflection in daylight. They and ε are means over polarisations. The film is free-standing and has that mean ε, and the sunlight is AM1.5G. The sphere is far smaller than the wavelength, and a value for a range is a mean over photon energy. The dip is the lowest clear local minimum from 390 to 750 nm, and its place is only rough.", "The lowest plasmon is taken as the first energy at which ε₁ rises through zero with an ε₂ under 2, or under 5 if that zero is sharp. The strongest peak of energy loss can lie far higher."], "caution": "The crystal's structure or ground state is in some doubt; see the notes after the results.", "structure": {"cell": {"a": 4.62, "c": 24.539}, "sites": [["Ba", "4e", 0, 0, 0.1145], ["Mg", "2c", 0, 0.5, 0.25], ["Zn", "2d", 0, 0.5, 0.75], ["Bi", "4e", 0, 0, 0.3215], ["Bi", "4f", 0, 0.5, 0.5005]], "relaxed_in": "r²SCAN+rVV10", "starting_structure": "a calculated one from the Open Quantum Materials Database"}, "values": {"unscreened_plasma_energy_of_free_electrons_eV": 3.58, "least_unscreened_plasma_energy_over_polarisations_eV": 0.3, "polarisation_of_plasmon_and_onset": "across c", "lowest_plasmon_eV": 1.59, "interband_onset_eV": null, "width_of_clear_window_above_plasmon_eV": 0.0, "reflectance_percent": {"450 nm": 46, "550 nm": 36, "633 nm": 30, "650 nm": 29}, "permittivity_at_633_nm": {"ε1": 9.7, "ε2": 5.9}, "dip_in_reflectance": {"wavelength_nm": 720, "reflectance_percent": 24}, "interband_ε2": {"0.5 eV": 7.6, "0.75 eV": 6.6, "1 eV": 3.6, "1.25 eV": 2.9, "1.5 eV": 3.0, "2 eV": 6.1, "3 eV": 15, "5 eV": 7.5}, "colour_CIELAB": {"L*": 66, "a*": -1, "b*": -11, "C*": 11}, "sunlight_absorbed_by_an_opaque_piece_percent": 53, "daylight_through_a_10_nm_film_percent": 42, "width_of_hyperbolic_range_eV": 1.15, "absorption_of_a_small_sphere_in_water_um2_per_um3": {"400 to 700 nm": 9.3, "700 to 1350 nm": 12}, "mean_interband_ε2_from_800_to_2500_nm": 4.5}, "ground_state": {"method": "r²SCAN+rVV10", "program": "dft", "energy_above_hull_meV_per_atom": 4, "magnetic_order": "none"}, "notes_on_the_results": {"notes": ["The free electrons' plasma energy is 3.58 eV (4.4 across c and 0.3 along c). The plasmon is given for light polarised across c, where the crystal conducts best. With the transitions between bands, the lowest plasmon lies at 1.59 eV, where that polarisation's ε₁ rises through zero and ε₂, with the free electrons' part, is 3.2. With such a loss a zero counts only if its width is under a fifth of its energy, and this one's width is 0.28 eV, which depends on the assumed damping. By axis, the lowest plasmons are: 1.59 eV across c and none under 8 eV along c.", "Up to 8 eV, the mean ε₂ of the transitions between bands has a local peak of 17 at 2.8 eV. For light polarised across c, the ε₂ of the transitions between bands is already over 1 at 0.3 eV, the lowest energy that is looked at, so no onset is given. It is over 1 at the plasmon, so no clear window, in which it would stay under 1, opens there.", "At 633 nm, by axis, ε is 6.8 + 4.7i across c and 15 + 8.2i along c. Depending on the polarisation, it reflects 26% across c and 39% along c, a contrast of 13 points.", "Between 0.5 and 5 eV, a small sphere of it in water absorbs with its most prominent peak at 1.47 eV, where its cross-section for each volume is 31 μm² per μm³ and ε is −2.9 + 3.3i for the polarisation that absorbs most. By 5 eV that cross-section has risen further, to 75. The sphere's plasmon needs ε₁ near −3.5 and a small ε₂.", "From 0.3 eV, the lowest energy that is looked at, to 1.45 eV the crystal is hyperbolic: ε₁ is negative for one polarisation and positive for another, and in both larger in size than ε₂. The loss matters least at 0.52 eV, where ε is −100 + 22i across c and 14 + 2.7i along c. Its upper end is set by the negative ε₁, and just beyond it ε is −3.2 + 3.4i across c.", "The remaining notes are on the crystal's structure and ground state.", "The ground state's bands, in r²SCAN+rVV10, touch or overlap only slightly, and that functional can close a real gap."]}, "run_times": {"this_property": ["r²SCAN+rVV10 single point with independent-particle optics (8 atoms, 256 k-points, 128-point k-mesh for the optics, 132 bands, k·p interpolation between the k-points): 97 s on 4 vCPUs (AMD EPYC)."]}}